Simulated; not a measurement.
{"formula": "Li2NiNpO6", "space_group": "P1", "property": "relaxed structure and formation energy", "method": {"name": "r²SCAN+U (U = 2.4 eV on Ni and 1 eV on Np)", "program": "dft", "known_error": "On 18 oxides and halides of Np and Pu in our tests, each left out of the fit of its elements' energies, it missed measured formation enthalpies by 0.04 eV per atom on average, but, partly against estimated enthalpies, it put some halides 0.05 to 0.27 too low."}, "notes": ["A learned potential took the relaxation's first steps, and DFT finished it. No distortion of lower symmetry was looked for, except any that an order of spins or orbitals brings, so the crystal may be unstable against one.", "The values with spin–orbit coupling rest on a further run, with no atom moved and the spins started along c. All the others leave it out.", "The hull is built from a list of measured and predicted phases of these elements, in the same method. Most of those were relaxed by a learned potential and then loosely by DFT, which in a few left the potential's cell as it was.", "The energies of the metals with a U, and of O₂, F₂ and Cl₂, each have a shift that is fitted to measured formation enthalpies.", "A label such as Li1 counts that element's sites, in the structure's order.", "The formation energy is relative to bcc Li, Ni's fitted energy, Np's fitted energy and O₂'s fitted energy.", "Our list of phases has no other structure of this formula, so none was compared.", "Neptunium has no stable isotope, so this crystal is radioactive.", "The formation energy isn't corrected for spin–orbit coupling.", "In our tests on oxides, the gap in r²SCAN with a U missed measured ones by 0.5 eV on average, and was about as often too wide as too narrow.", "r²SCAN+U can choose the wrong magnetic order, or give one to a crystal that really has none."], "caution": "Some of these results are doubtful; see the notes after them.", "structure": {"cell": {"a": 5.084, "b": 5.11, "c": 5.395, "alpha": 61.63, "beta": 89.44, "gamma": 62.06}, "sites": [["Li", "1a", 0, 0, 0], ["Li", "1a", 0.4445, 0.0345, 0.4801], ["Ni", "1a", 0.2561, 0.4427, 0.8563], ["Np", "1a", 0.754, 0.4467, 0.3553], ["O", "1a", 0.0395, 0.2901, 0.1174], ["O", "1a", 0.1372, 0.3031, 0.6336], ["O", "1a", 0.3725, 0.5517, 0.1074], ["O", "1a", 0.4995, 0.5726, 0.6192], ["O", "1a", 0.6566, 0.9188, 0.1308], ["O", "1a", 0.8536, 0.9749, 0.6048]], "relaxed_in": "r²SCAN+U (U = 2.4 eV on Ni and 1 eV on Np)", "before_relaxation": {"source": "a calculated one from the Alexandria database", "space_group": "P1", "cell": {"a": 5.173, "b": 5.207, "c": 5.488, "alpha": 61.76, "beta": 89.68, "gamma": 61.23}, "sites": [["Li", "1a", 0, 0, 0], ["Li", "1a", 0.4673, 0.0291, 0.473], ["Ni", "1a", 0.268, 0.4404, 0.8544], ["Np", "1a", 0.7691, 0.4391, 0.3572], ["O", "1a", 0.0432, 0.2904, 0.1202], ["O", "1a", 0.1462, 0.2974, 0.6258], ["O", "1a", 0.3915, 0.5444, 0.1189], ["O", "1a", 0.5242, 0.5603, 0.6187], ["O", "1a", 0.6606, 0.9203, 0.1316], ["O", "1a", 0.8773, 0.9597, 0.6108]]}}, "values": {"formation_energy_eV_per_atom": -2.019, "energy_above_hull_meV_per_atom": 140, "band_gap_eV": 0.6, "gap_is_direct": true, "least_direct_gap_eV": 0.6, "density_g_per_cm3": 6.43, "volume_Å3_per_atom": 10.48, "magnetic_order": "ferromagnetic", "kind_of_order_is_decided_in_this_method": true, "net_moment_μB_per_formula_unit": 1.0, "band_gap_with_spin_orbit_eV": 0.54, "dimensions_of_bonding": 3, "is_polar": true, "nearest_neighbours_Å": {"Ni–O": 1.88, "Np–O": 1.91, "Li–O": 1.95}, "neighbours": {"Li1": "6 O at 1.95 to 2.58 Å [LiO₆ octahedron, uneven bonds, angles 68 to 118°]", "Li2": "6 O at 1.98 to 2.34 Å [LiO₆ octahedron, uneven bonds, angles 70 to 114°]", "Ni": "6 O (4 at 1.88, 1 at 2.17 and 1 at 2.18 Å) [NiO₆ octahedron, uneven bonds, angles 87 to 94°]", "Np": "6 O (2 at 1.91, 1 at 2.04 and 3 at 2.06 Å) [NpO₆ octahedron, angles 86 to 94°]", "O1 and O3": "1 Ni at 1.88 Å, 2 Li (1 at 1.95 to 1.97 and 1 at 2.21 to 2.28 Å) and 1 Np at 2.06 Å", "O2": "1 Ni at 1.88 Å, 2 Li at 2.01 and 2.21 Å and 1 Np at 2.06 Å", "O4": "1 Ni at 1.88 Å, 2 Li at 1.98 and 2.58 Å and 1 Np at 2.04 Å", "O5 and O6": "1 Np at 1.91 Å, 2 Li (1 at 2.02 to 2.03 and 1 at 2.34 Å) and 1 Ni at 2.17 to 2.18 Å"}, "shortest_distances_of_other_pairs_Å": {"Li–Ni": 2.85, "Li–Np": 2.96, "Li–Li": 3.57, "Ni–Np": 3.68}, "lowest_mixture_of_other_formulas": [{"formula": "Li2NpO4", "space_group": "Pnma", "share_of_atoms": 0.7, "formation_energy_eV_per_atom": -2.728, "structure_is_by_analogy": true}, {"formula": "Ni7O8", "space_group": "Fm-3m", "share_of_atoms": 0.214, "formation_energy_eV_per_atom": -1.166, "structure_is_from": "our own calculations"}, {"formula": "O2", "share_of_atoms": 0.086}], "energy_above_that_mixture_meV_per_atom": 140}, "notes_on_the_results": {"notes": ["Through its 6 O, Li1 shares a face with 1 Np, edges with 3 Ni, and corners with 6 Li (Li–O–Li 116 to 125°) and 3 Np. Through its 6 O, Li2 shares a face with 1 Ni, edges with 3 Np, and corners with 6 Li (Li–O–Li 116 to 125°) and 3 Ni. Through its 6 O, Ni shares a face with 1 Li, edges with 3 Li, and corners with 3 Li and 6 Np. Through its 6 O, Np shares a face with 1 Li, edges with 3 Li, and corners with 3 Li and 6 Ni.", "Occupations of the d and f shells' natural orbitals, out of 1 for each spin, with U = 2.4 eV on Ni and 1 eV on Np: Ni, majority 0.99 × 3, 0.98, 0.64 and minority 0.99 × 3, 0.35, 0.18; Np, majority 0.51, 0.35, 0.34, 0.24, 0.23, 0.20, 0.01 and minority 0.46, 0.34, 0.33, 0.22, 0.21, 0.17, 0.01.", "The electrons with a U may settle in several states, and this is the lowest that a search found in this cell.", "The band gap is direct, at the zone-boundary point k = (0.5, 0.5, 0). Both edges of the gap belong to the majority spin. Here k is in the reciprocal axes of the conventional cell.", "Spin–orbit coupling changes the gap by at most a third, and on average narrows the direct gaps by under a third of the least one, so the bands are taken not to be inverted by it."]}, "run_times": {"relaxation_and_ground_state": ["The learned potential PET-OMat, first guess at the structure, which DFT may not use (10 atoms): 8 s on 4 vCPUs (AMD EPYC).", "r²SCAN+U single point, 14 runs (10 atoms): from 15 s (48 k-points, spin-polarised, light settings) to 1.9 min (80 k-points, spin-polarised) on 4 vCPUs, summing to 14 min.", "r²SCAN+U single point, 15 runs (spin-polarised): from 24 s (10 atoms, 180 k-points, light settings) to 8.1 min (40 atoms, 96 k-points) on 16 vCPUs (Intel Xeon), summing to 22 min.", "r²SCAN+U search for the lowest filling of the orbitals, 3 runs (10 atoms, 3×3×3 k-mesh, spin-polarised, light settings): 16 s to 1.7 min each on 4 vCPUs, summing to 3.1 min.", "r²SCAN+U relaxation (10 atoms, 210 k-points, spin-polarised, 7 steps): 3.8 min on 16 vCPUs (Intel Xeon).", "r²SCAN+U single point with band energies, 3 runs (10 atoms, 384 k-points, spin-polarised): from 69 s (bands at 30 k-points) to 2.1 min (bands at 585 k-points) on 16 vCPUs (Intel Xeon), summing to 4.8 min.", "r²SCAN+U single point with band energies (10 atoms, 5×5×5 k-mesh, bands at 18 k-points, spin-polarised): 2.2 min on 4 vCPUs (Intel Xeon).", "r²SCAN+U+SOC single point with band energies, 2 runs (10 atoms, 5×5×5 k-mesh): 1.9 min (bands at 18 k-points) and 6.3 min (with a search for the band edges over many further k-points) on 16 vCPUs (Intel Xeon).", "Together these used 12 vCPU-hours."]}}